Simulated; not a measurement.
{"subject": "Diffusion of one Au adatom on Co(10-10)", "series": ["Adatoms on Co(10-10), in which the adatom changes", "Au adatoms on metals' hcp (10-10) faces, in which the substrate's metal changes"], "substrate": "The cell has Co₆₄ and one adatom, in 10.06 × 8.18 Å at 90°, and is 23.1 Å high. It was cut from the hcp crystal (a = 2.516 Å in RPBE, and r²SCAN+rVV10's c/a of 1.626), with close-packed rows along x, and its lowest 24 atoms are held. In RPBE the slab's moments of over 0.3 μB are all parallel. The clean slab was relaxed in each semilocal method, also from one random shake, which found nothing lower by over 0.02 eV. No other reconstruction was tried, whatever the real face does.", "method": {"RPBE": "Plane-wave PAW in the DFT code, with a cutoff of 420 eV (the middle of a smooth one), 3 × 4 k-points shifted off Γ, Gaussian smearing of 0.15 eV extrapolated to zero, and a dipole correction. Spin is collinear, with a free moment. Each site and saddle is converged to 0.03 eV/Å on DFT's own forces, and each saddle's DFT curvature along its path is negative or nearly zero, unless a doubt says otherwise. Forces had an SCF tolerance of 1e-6 eV an atom, which is looser than the default. Each energy had the default, and the program's search for lower electronic states. In a magnetic slab that search keeps the order of the slab's moments.", "r²SCAN+rVV10": "Converged in the same way at its own lattice constant (-2.1%), with a cutoff of 510 eV. Its points began at RPBE's, and it had no search of its own for other sites or paths.", "search": "The learned potential PET-OMat-S v1.0.0, corrected to this case's 16 RPBE points, proposed the structures. From 8 unlike places it found 1 site and traced 2 paths between sites, and 1 exchange with one surface atom, of which DFT followed the lowest if it came within about 0.6 eV of the hops. Every energy here is DFT's, but which sites a saddle joins, and the stability of each point in other directions, rest on that corrected potential. An exchange that DFT didn't follow can still end far below the adatom's lowest site.", "left_out": "The energies have no zero-point or thermal part, and no spin–orbit coupling. The cell is neutral, and the surface has no defects but those named."}, "known_errors": ["Against 87 measured barriers on flat faces, mostly of metals, r²SCAN+rVV10's median error is 26% (0.08 eV), more often too high than too low, which misses our mark of 20%. Between cases that share an adatom or a substrate and differ by over 0.1 eV, it has the right order in 169 of 186 pairs, with a mean error of 47% of the mean difference. The measurements have errors too, and those of different laboratories sometimes differ severalfold. On the 67 that all three have, the median errors are 25% in r²SCAN+rVV10, 26% in PBEsol and 19% in RPBE.", "Against 26 measured adsorption energies of metal atoms, nearly all on metals, r²SCAN+rVV10's median error is 26% (0.53 eV; always guessing the measured median gives 15%), and it binds too strongly in 21. That misses our mark of 10%.", "A harder search from other starts, begun on another potential, was made for 24 random cases of this sort. It changed none of 31 barriers by over 0.03 eV, and 2 more had a value in only one of the searches. Rearranged structures are only met by chance, and it met one over 0.1 eV below the usual search's lowest in 1 of those cases. In one its lowest site was 1.6 eV (20%) higher.", "In 15 random cases on flat metals, two more layers with a finer k-mesh and more vacuum changed barriers by a mean of 0.01 eV (2% of their mean size) and at most 0.03 eV, and adsorption energies by a mean of 0.04 eV (1% or less of their mean size) and at most 0.14 eV. In 1 case the larger cell gave no barrier. In one more the two cells' lowest sites were unlike structures, 2.8 eV apart.", "In 11 random cases on flat metals, a wider cell changed barriers by a mean of 0.01 eV (3% of their mean size) and at most 0.07 eV, and adsorption energies by a mean of 0.04 eV (1% of their mean size) and at most 0.11 eV. In one more the two cells' lowest sites were unlike structures, 1.1 eV apart."], "meanings": "An adsorption energy is from the clean slab and the free atom, and is negative where the atom binds. A barrier for hopping is the highest saddle on the lowest route that was found from the adatom's lowest site to a copy of it, less that site's energy. A structure counts as rearranged, and not as a site, if an atom of the slab has left its place, or if the adatom lies over 2 Å below where it would touch the slab from above (by covalent radii).", "energies_eV": {"barrier for hopping, in the easiest direction": {"RPBE": 0.095, "r²SCAN+rVV10": 0.047}, "barrier for hopping, in any other direction": {"RPBE": 0.535, "r²SCAN+rVV10": 0.673}, "adsorption energy": {"RPBE": -2.858, "r²SCAN+rVV10": -3.901}}, "rates_per_second": {"about": "At 25, 100, 250 and 400 °C, for crossing one copy of that saddle from the site that its barrier counts from, by transition-state theory with no tunnelling or recrossing. Every method takes RPBE's prefactors, which treat the adatom alone, on a held slab, as a quantum harmonic oscillator. The prefactors haven't been checked against measurements, and an error of 0.1 eV in a barrier changes a rate 49-fold at 25 °C and 5.6-fold at 400 °C.", "hopping, in the easiest direction": {"prefactor": "2.0e12, 2.0e12, 2.0e12, 2.0e12 (from vibrations of 0.9, 1.8 and 3.1 THz at the site, and 0.8 and 3.3 THz across the saddle)", "RPBE": "4.9e10, 1.0e11, 2.4e11, 3.8e11", "r²SCAN+rVV10": "3.2e11, 4.5e11, 6.9e11, 8.7e11"}, "hopping, in any other direction": {"prefactor": "9.9e11, 9.9e11, 9.8e11, 9.8e11 (from vibrations of 0.9, 1.8 and 3.1 THz at the site, and 1.6 and 3.2 THz across the saddle)", "RPBE": "8.9e2, 5.9e4, 6.9e6, 9.7e7", "r²SCAN+rVV10": "4.1e0, 8.0e2, 3.2e5, 9.0e6"}}, "routes_in_RPBE": {"barrier for hopping, in the easiest direction": "The route runs along the close-packed rows. On the corrected potential the route has 1 move, of 2.5 Å, and advances by (-2.5, 0.0) Å.", "barrier for hopping, in any other direction": "The route runs across the close-packed rows. On the corrected potential the route has 1 move, of 4.1 Å, and advances by (0.0, -4.1) Å."}, "sites_and_saddles_in_RPBE": {"lowest site": {"place": "a long bridge, in the trough", "nearest_neighbours_A": "2 Co at 2.64, 2 Co at 2.65", "height_over_the_clean_slab's_outermost_atom_A": 1.68, "most_displaced_atom_of_the_slab": "Co, by 0.03 Å", "adatom's_Bader_charge_e": -0.37, "adatom's_Hirshfeld_moment_muB_along_the_top_layer's": 0.13, "change_in_the_work_function_eV": -0.1, "atoms_around_the_adatom_A": "Au 0.00 0.00 0.00; Co 0.00 2.06 -1.65; Co 0.00 -2.06 -1.65; Co 1.28 0.00 -2.32; Co -1.29 0.00 -2.32; Co 2.52 -2.05 -1.66; Co 2.52 2.05 -1.66; Co -2.52 -2.05 -1.66; Co -2.52 2.05 -1.66"}, "saddle of the hop in the easiest direction": {"energy_over_the_lowest_site_eV": 0.095, "place": "a hollow of the trough", "nearest_neighbours_A": "1 Co at 2.47, 2 Co at 2.87, 2 Co at 2.88", "height_over_the_clean_slab's_outermost_atom_A": 1.69, "most_displaced_atom_of_the_slab": "Co, by 0.15 Å", "adatom's_Bader_charge_e": -0.38, "adatom's_Hirshfeld_moment_muB_along_the_top_layer's": 0.11, "change_in_the_work_function_eV": -0.07, "adatom's_rough_share_of_the_motion_along_the_path": 0.98, "atoms_around_the_adatom_A": "Au 0.00 0.00 0.00; Co 0.00 -0.01 -2.47; Co -1.24 2.01 -1.63; Co 1.25 2.01 -1.63; Co -1.24 -2.03 -1.63; Co 1.25 -2.03 -1.63; Co -2.53 -0.01 -2.30; Co 2.54 -0.01 -2.30"}, "saddle of the hop in another direction": {"energy_over_the_lowest_site_eV": 0.535, "place": "a short bridge, on a row", "nearest_neighbours_A": "2 Co at 2.52", "height_over_the_clean_slab's_outermost_atom_A": 2.21, "most_displaced_atom_of_the_slab": "Co, by 0.06 Å", "adatom's_Bader_charge_e": -0.34, "adatom's_Hirshfeld_moment_muB_along_the_top_layer's": 0.11, "change_in_the_work_function_eV": -0.03, "adatom's_rough_share_of_the_motion_along_the_path": 0.97, "atoms_around_the_adatom_A": "Au 0.00 0.00 0.00; Co -1.28 0.00 -2.17; Co 1.29 0.00 -2.16; Co 0.01 -2.04 -2.82; Co 0.01 2.04 -2.82; Co 0.01 0.00 -4.28; Co -2.51 -2.04 -2.85; Co -2.51 2.05 -2.85; Co 2.53 -2.04 -2.85; Co 2.53 2.05 -2.85"}}, "clean_surface": {"work_function_eV": {"RPBE": 4.54, "r²SCAN+rVV10": 4.82}, "top_layer's_d_band_centre_from_the_Fermi_level_eV": {"RPBE": {"Co": -1.37}}, "largest_Hirshfeld_moment_of_an_atom_muB": {"RPBE": 1.88, "r²SCAN+rVV10": 1.96}}, "free_atom": {"moment_muB": {"RPBE": 1.0, "r²SCAN+rVV10": 1.0}}, "run_times": ["r²SCAN+rVV10 relaxation of a bulk metal in the DFT code (2 atoms): 14 s on 8 vCPUs (AMD EPYC).", "r²SCAN+rVV10 relaxation of a clean slab (64 atoms): 392 s on 16 vCPUs (AMD EPYC).", "RPBE relaxation of a bulk metal in the DFT code (2 atoms): 13 s on 8 vCPUs (AMD EPYC).", "RPBE relaxation of a clean slab, 2 runs (64 atoms): 38 to 169 s each on 16 vCPUs (AMD EPYC).", "search for sites and paths on the learned potential PET-OMat-S v1.0.0 (65 atoms): 82 s on 8 vCPUs (Intel Xeon).", "RPBE single points that steer the search in the DFT code, 4 runs (65 atoms): 11 to 20 s each on one H100.", "search for sites and paths on the learned potential PET-OMat-S v1.0.0, corrected to the DFT points so far, 2 runs (65 atoms): 131 to 174 s each on 8 vCPUs (Intel Xeon).", "RPBE points that settle a minimum, and its search for lower states, in the DFT code (65 atoms): 29 s on one H100.", "RPBE points that settle a saddle, and its search for lower states, in the DFT code, 3 runs (65 atoms): 31 to 35 s each on one H100.", "RPBE single point of a clean slab, with the search for lower states, in the DFT code (64 atoms): 175 s on 16 vCPUs (AMD EPYC).", "RPBE states of a free atom in the DFT code (1 atoms): 9 s on 8 vCPUs (AMD EPYC).", "RPBE single points for the adatom's vibrations in the DFT code, 3 runs (65 atoms): 27 to 35 s each on one H100.", "r²SCAN+rVV10 single point of a clean slab, with the search for lower states, in the DFT code (64 atoms): 408 s on 16 vCPUs (AMD EPYC).", "r²SCAN+rVV10 states of a free atom in the DFT code (1 atoms): 33 s on 8 vCPUs (AMD EPYC).", "r²SCAN+rVV10 points that settle a minimum, and its search for lower states, in the DFT code (65 atoms): 32 s on one H100.", "r²SCAN+rVV10 points that settle a saddle, and its search for lower states, in the DFT code, 2 runs (65 atoms): 44 to 99 s each on one H100."]}